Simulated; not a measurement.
{"formula": "Mg3CdTe4", "space_group": "P-4m2", "property": "lattice thermal conductivity", "of": {"temperature_K": 300}, "method": {"name": "the phonons' Boltzmann equation with three-phonon, four-phonon and isotope scattering, and wave-like tunnelling between branches, on forces from r²SCAN+rVV10", "program": "The DFT code, phono3py 4.13 and FourPhonon 1.3, with our own scripts for the force constants", "known_error": "In our test of r²SCAN near 300 K on 44 crystals that are bonded in three dimensions, it lay typically 13% above single crystals' measured values and 50% above polycrystals', and one in ten was off by a factor of 2."}, "notes": ["Mg and Cd are ordered here on sites with like surroundings, over which a real sample may mix them at random. The conductivity is the ordered model's. Scattering by disorder is left out, so the disordered alloy's may be several times lower, above all where it mixes unlike masses.", "The conductivity is a mean over directions, for the perfect lattice as it is at 0 K, whether or not that survives to this temperature.", "The force constants were fitted to the forces in 140 randomly displaced supercells, with Born charges found by perturbation theory with r²SCAN.", "The strongest bonds set the cubic forces' share, which says little of a loosely held atom.", "The carriers' medians are weighted by the heat that each mode carries, and that of the free path needn't be the product of the other two. These medians follow whichever modes still carry the heat, so more scattering can raise them.", "Branches are counted from the lowest at each wavevector.", "The phonons' mesh has 1,445 wavevectors, and a listed mode's share of the heat is that of all its equivalent wavevectors together. The modes nearest Γ also stand for the longer waves that the mesh misses, so their shares, and those of the lowest frequencies, depend on the mesh. The four-phonon rates are sampled at random, so the lifetime and share of a mode that is scattered mostly that way can be far off.", "Tunnelling between branches is in the conductivity, and is left out of the shares of the heat and of the medians. Tunnelling isn't calculated again for any figure in grains, with one isotope or without four-phonon scattering.", "The grains' walls are taken to scatter every phonon.", "Wavevectors q are in the reciprocal axes of the conventional cell.", "The values leave out spin–orbit coupling.", "The remaining notes are on the crystal's structure and ground state.", "The gap in r²SCAN+rVV10 is typically 20 to 30% too narrow, by our tests.", "With spin–orbit coupling a gap in r²SCAN+rVV10 is usually too narrow, so it needn't be nearer the real one than the gap without."], "structure": {"cell": {"a": 4.571, "c": 12.894}, "sites": [["Mg", "1a", 0, 0, 0], ["Mg", "2f", 0.5, 0.5, 0.2484], ["Cd", "1d", 0, 0, 0.5], ["Te", "2g", 0, 0.5, 0.1243], ["Te", "2g", 0, 0.5, 0.6285]], "relaxed_in": "r²SCAN+rVV10", "starting_structure": "a calculated one, made by putting other elements into a structure from the Materials Project or the Crystallography Open Database and relaxing it with the learned potential PET-OMat"}, "values": {"conductivity_W_per_m_K": 6.0, "conductivity_by_axis_W_per_m_K": {"a": 6.6, "b": 6.6, "c": 4.8}, "isotopically_pure_conductivity_W_per_m_K": 6.1, "conductivity_in_100_nm_grains_W_per_m_K": 2.8, "lattice_thermal_diffusivity_mm2_per_s": 5.1, "isochoric_heat_capacity_MJ_per_m3_K": 1.17, "heat_carriers": {"median_free_path_nm": 120, "median_speed_km_per_s": 1.8, "median_lifetime_ps": 72, "percent_of_heat_capacity_that_carries_half_the_heat": 0.91}, "frequency_below_which_heat_is_carried_cm-1": {"50%": 26, "90%": 67}, "percent_of_heat_by_frequency_cm-1": {"0 to 10": 5, "10 to 20": 29, "20 to 30": 21, "30 to 40": 11, "40 to 50": 8, "50 to 60": 9, "60 to 70": 7, "70 to 80": 3, "80 to 90": 2, "over 90": 4}, "percent_of_heat_by_branch": {"1": 20, "2": 26, "3": 19, "4": 6, "5": 6, "6": 4, "7 to 24": 20}, "modes_that_carry_the_most_heat": [{"branch": 3, "at": "q = (1/17, 0, 0)", "equivalent_wavevectors": 4, "frequency_cm-1": 16, "speed_km_per_s": 3.7, "lifetime_ps": 420, "percent_of_heat": 6.8}, {"branch": 2, "at": "q = (1/17, 0, 0)", "equivalent_wavevectors": 4, "frequency_cm-1": 9, "speed_km_per_s": 2.1, "lifetime_ps": 620, "percent_of_heat": 3.5}, {"branch": 3, "at": "q = (1/17, 0, 1/5)", "equivalent_wavevectors": 8, "frequency_cm-1": 26, "speed_km_per_s": 3.5, "lifetime_ps": 91, "percent_of_heat": 2.7}, {"branch": 2, "at": "q = (1/17, 0, 1/5)", "equivalent_wavevectors": 8, "frequency_cm-1": 12, "speed_km_per_s": 1.8, "lifetime_ps": 280, "percent_of_heat": 2.1}, {"branch": 2, "at": "q = (2/17, 1/17, 1/5)", "equivalent_wavevectors": 16, "frequency_cm-1": 20, "speed_km_per_s": 2.2, "lifetime_ps": 130, "percent_of_heat": 2.1}, {"branch": 1, "at": "q = (1/17, 0, 1/5)", "equivalent_wavevectors": 8, "frequency_cm-1": 11, "speed_km_per_s": 1.8, "lifetime_ps": 270, "percent_of_heat": 2.0}, {"branch": 2, "at": "q = (0, 0, 1/5)", "equivalent_wavevectors": 2, "frequency_cm-1": 11, "speed_km_per_s": 2.0, "lifetime_ps": 660, "percent_of_heat": 2.0}, {"branch": 1, "at": "q = (0, 0, 1/5)", "equivalent_wavevectors": 2, "frequency_cm-1": 11, "speed_km_per_s": 2.0, "lifetime_ps": 660, "percent_of_heat": 2.0}], "heat_capacity_weighted_anharmonic_linewidth_percent_of_frequency": 1.2, "cubic_forces_at_classical_thermal_displacements_percent_of_harmonic": 23, "four_phonon_percent_of_heat_carrying_phonons_scattering": 19, "tunnelling_percent_of_conductivity": 1}, "ground_state": {"method": "r²SCAN+rVV10", "program": "dft", "energy_above_hull_meV_per_atom": 2, "magnetic_order": "none"}, "notes_on_the_results": {"notes": ["The conductivity would be 25% higher without four-phonon scattering, and 1% lower in the relaxation-time approximation.", "Our own correction for the longest sound waves, which phono3py's mesh samples poorly, gives 12% of the conductivity.", "A separate calculation of its harmonic spectrum, by frozen waves, found no imaginary mode at its own wavevectors."]}, "run_times": {"this_property": ["Drawing of randomly displaced supercells: 1 s on 4 vCPUs (Intel Xeon).", "r²SCAN+rVV10 single point, 144 runs: from 8 s (24 atoms, 12 k-points) to 28 s (40 atoms, 8 k-points) on 16 vCPUs, summing to 30 min.", "r²SCAN DFPT permittivity and Born charges with their ground state (8 atoms, 72 k-points, 72-point k-mesh for the density and further k-points of its own for the field's response): 69 s on 4 vCPUs (AMD EPYC 9R45).", "phono3py and FourPhonon, phonon Boltzmann transport with three-phonon scattering and randomly sampled four-phonon processes, after a fit of force constants to given forces (8 atoms, 1,445 three-phonon q-points): 4.0 min on 16 vCPUs (AMD EPYC).", "Together these used 9.2 vCPU-hours."]}}